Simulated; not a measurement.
{"formula": "LaMgPd4Sn2", "space_group": "R-3m", "property": "plasma frequency and Fermi velocity", "method": {"name": "r²SCAN", "program": "The DFT code and BoltzTraP2 26.3.1", "known_error": "In our tests on 28 metals, its plasma frequencies missed the measured ones by 13% in the median and were mostly too high, most of all in the magnets Fe and FeSn, at 1.7 and 2.6 times the measured."}, "notes": ["BoltzTraP2 interpolated the bands from 396 irreducible k-points. The sums over the Fermi surface are at 300 K, without spin–orbit coupling. The plasma frequency is Drude's, unscreened. All electrons are taken to have one mean free path λ, which isn't calculated. Correlations that make electrons heavier are left out."], "values": {"plasma_frequency_eV": 5.17, "rms_fermi_velocity_1e5_m_per_s": 6.34, "resistivity_times_mean_free_path_1e-16_ohm_m2": 12.5, "lowest_plasma_frequency_eV": 3.53, "highest_plasma_frequency_eV": 5.82, "resistivity_times_mean_free_path_along_best_axis_1e-16_ohm_m2": 9.94, "resistivity_times_mean_free_path_along_worst_axis_1e-16_ohm_m2": 26.0}, "structure": {"cell": {"a": 4.523, "c": 26.617}, "sites": [["La", "3a", 0, 0, 0], ["Mg", "3b", 0, 0, 0.5], ["Pd", "6c", 0, 0, 0.135], ["Pd", "6c", 0, 0, 0.4013], ["Sn", "6c", 0, 0, 0.2405]], "relaxed_in": "r²SCAN", "starting_structure": "a calculated one from the Alexandria database"}, "ground_state": {"method": "r²SCAN", "program": "dft", "energy_above_hull_meV_per_atom": 41, "magnetic_order": "none"}, "notes_on_the_results": {"notes": ["The plasma frequency is 5.82 eV in the ab plane and 3.53 along c, with a root mean square of 5.17. On their own k-mesh, these sums have 0.50 states per eV and atom at the Fermi level.", "The resistivity times λ is 9.94 × 10⁻¹⁶ Ω m² in the ab plane and 26.0 along c, with a harmonic mean of 12.5."]}, "run_times": {"this_property": ["r²SCAN single point with band energies (8 atoms, 338 k-points, bands at 58 k-points): 15 s on 4 vCPUs (AMD EPYC).", "r²SCAN single point with band energies, 4 runs (8 atoms, 338 k-points): from 10 s (bands at 144 k-points) to 19 s (bands at 396 k-points) on 16 vCPUs (AMD EPYC), summing to 60 s.", "BoltzTraP2, band interpolation and Boltzmann transport, 3 runs (8 atoms, 6 bands): from 12 s (58 irreducible k-points) to 12 s (396 irreducible k-points) on 4 vCPUs (AMD EPYC), summing to 36 s.", "Together these used 19 vCPU-minutes."]}}